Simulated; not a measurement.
{"formula": "C17H14ClN3O4S", "space_group": "P-1", "property": "Bader charges", "method": {"name": "r²SCAN+rVV10, with Bader's analysis of the density", "program": "our DFT code", "known_error": "In our tests on over 100 crystals, our DFT code's and VASP's mean charges of an element differed by 0.01 e in the median, and by about 0.3 e at most, in perchlorates, where our DFT code's match a calculation with all the electrons."}, "notes": ["Sites are numbered by element in the order of the structure's list, and are given only where an element's atoms differ by 0.05 e or more.", "A Bader charge is not an oxidation state: in a salt it's usually smaller, and in an alloy it also counts how the atoms share the space.", "Our own script averages the atoms' charges, and gives any maximum of the density on a bond between two like atoms of a non-metal or metalloid to those atoms.", "The remaining notes are on the crystal's structure and ground state.", "In a crystal of molecules, the gap in r²SCAN+rVV10 was typically 35 to 45% narrower than by G₀W₀ in our tests."], "values": {"mean_charges_e": {"C": 0.24, "H": 0.1, "O": -0.85, "N": -0.75, "S": 0.37, "Cl": -0.25}, "charges_of_unlike_sites_e": {"C1": 0.51, "C2": 0.05, "C3": -0.22, "C4": -0.02, "C5": 0.26, "C6": 0.0, "C7": 0.03, "C8": 0.0, "C9": 0.02, "C10": 1.04, "C11": -0.02, "C12": 0.01, "C13": -0.03, "C14": 0.48, "C15": 0.0, "C16": 0.52, "C17": 1.53, "H1": 0.14, "H2": 0.03, "H3": 0.06, "H4": 0.04, "H5": 0.01, "H6": 0.05, "H7": 0.11, "H8": 0.07, "H9": 0.08, "H10": 0.06, "H11": 0.09, "H12": 0.5, "H13": 0.04, "H14": 0.09, "O1": -0.52, "O2": -1.21, "O3": -1.16, "O4": -0.5, "N1": -1.26, "N2": 0.34, "N3": -1.34}, "mean_basin_volumes_Å3": {"C": 9.4, "H": 6.3, "O": 16.1, "N": 12.2, "S": 22.7, "Cl": 30.0}}, "structure": {"cell": {"a": 7.151, "b": 7.601, "c": 15.525, "alpha": 92.9, "beta": 95.15, "gamma": 98.55}, "sites": [["C", "2i", 0.009, 0.3123, 0.436], ["C", "2i", 0.0146, 0.1969, 0.5806], ["C", "2i", 0.0812, 0.7821, 0.4987], ["C", "2i", 0.1289, 0.1583, 0.2119], ["C", "2i", 0.2038, 0.2757, 0.5934], ["C", "2i", 0.2008, 0.3879, 0.4513], ["C", "2i", 0.2123, 0.4013, 0.9268], ["C", "2i", 0.2401, 0.2244, 0.9217], ["C", "2i", 0.2492, 0.505, 0.0045], ["C", "2i", 0.2724, 0.7678, 0.6335], ["C", "2i", 0.272, 0.8876, 0.1682], ["C", "2i", 0.2967, 0.3702, 0.5306], ["C", "2i", 0.3085, 0.1502, -0.004], ["C", "2i", 0.3111, 0.0825, 0.2015], ["C", "2i", 0.3182, 0.4304, 0.0783], ["C", "2i", 0.3484, 0.2535, 0.0739], ["C", "2i", 0.4262, 0.0989, 0.2903], ["H", "2i", 0.0543, 0.8758, 0.3698], ["H", "2i", 0.0425, 0.1491, 0.1498], ["H", "2i", 0.0477, 0.082, 0.2574], ["H", "2i", 0.1578, 0.2975, 0.2366], ["H", "2i", 0.1769, 0.8734, 0.1083], ["H", "2i", 0.2029, 0.8066, 0.2157], ["H", "2i", 0.2138, 0.1478, 0.8601], ["H", "2i", 0.2269, 0.6428, 0.0067], ["H", "2i", 0.2696, 0.4587, 0.4009], ["H", "2i", 0.3353, 0.0135, 0.9927], ["H", "2i", 0.3524, 0.5092, 0.1395], ["H", "2i", 0.3703, 0.7237, 0.7566], ["H", "2i", 0.4046, 0.8397, 0.1565], ["H", "2i", 0.4447, 0.4244, 0.5459], ["O", "2i", 0.2521, 0.1358, 0.7193], ["O", "2i", 0.3705, 0.0153, 0.3506], ["O", "2i", 0.4317, 0.1861, 0.1458], ["O", "2i", 0.4615, 0.36, 0.6947], ["N", "2i", 0.1032, 0.6798, 0.6391], ["N", "2i", 0.3129, 0.2566, 0.6744], ["N", "2i", 0.4072, 0.7855, 0.7027], ["S", "2i", 0.3157, 0.8638, 0.536], ["Cl", "2i", 0.1339, 0.4962, 0.8331]], "relaxed_in": "r²SCAN+rVV10", "starting_structure": "a measured one from the Crystallography Open Database"}, "ground_state": {"method": "r²SCAN+rVV10", "program": "our DFT code", "energy_above_hull_meV_per_atom": 327, "magnetic_order": "none"}, "notes_on_the_results": {"notes": ["The basins leave out 3% of the cell, where the density is under 0.001 electrons per bohr³.", "The remaining notes are on the crystal's structure and ground state.", "Its volume ends 6% smaller than in the measured structure from which it began. The calculation leaves out thermal and zero-point expansion."]}, "run_times": {"this_property": ["Our DFT code, r²SCAN+rVV10 single point with Bader charges (80 atoms, 60 k-points): 81 s on 16 vCPUs (Intel Xeon)."]}}